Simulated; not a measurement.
{"formula": "FeIr5", "space_group": "P4/mmm", "property": "magnetocrystalline anisotropy and orbital moments", "method": {"name": "r²SCAN with spin–orbit coupling, in the projected form, by second variation, summed by tetrahedra", "program": "dft", "known_error": "On 20 ferromagnetic metals in our tests, given their measured structures and orders, it had the measured easy direction for 16 and the anisotropy constant within a factor of two for 10, but another order can reverse its sign. r²SCAN has no unique form for spins that can tilt. On 60 random magnets with small cells, in the DFT code but with smearing, older PAW data and coarser k-meshes, the spin–orbit part in its multicollinear form, which we trust less, differed from the projected form's by a median of 21%, and had the other sign for 6. In the projected form, second variation came within 10% of self-consistent runs for 56 of the 58 of those that had both."}, "notes": ["In the calculated order, spins are opposed in all of the Fe–Fe pairs at 2.72 Å and in none at 3.85 Å. The real crystal's pattern can be another.", "The anisotropy is for 0 K, and includes the dipolar energy. We haven't tested the orbital moments against measurements.", "An element's sites are numbered as they come in the structure.", "The remaining notes are on the crystal's structure and ground state.", "r²SCAN puts the magnetic metals Cr, Fe and Co too low in energy beside many of their compounds, so one that has been made can seem unstable, most of all where that element is among its competing phases.", "r²SCAN can give a metal moments that are too large, or that the real one lacks, and can choose the wrong order."], "caution": "Some of these results are doubtful; see the notes after them.", "values": {"anisotropy_constant_MJ_per_m3": 0.094, "anisotropy_energy_meV_per_magnetic_atom": 0.049, "easy_axis": "c", "direction_is_clear_of_the_k_point_error": false, "orbital_moments_μB": {"spins along c": {"Fe": 0.087, "Ir2": 0.002}, "spins along [110]": {"Fe": 0.095, "Ir2": 0.009}}}, "structure": {"cell": {"a": 2.72, "c": 11.243}, "sites": [["Fe", "1a", 0, 0, 0], ["Ir", "1d", 0.5, 0.5, 0.5], ["Ir", "2g", 0, 0, 0.3295], ["Ir", "2h", 0.5, 0.5, 0.1581]], "relaxed_in": "r²SCAN", "starting_structure": "a calculated one from the Alexandria database"}, "ground_state": {"method": "r²SCAN", "program": "dft", "energy_above_hull_meV_per_atom": 41, "magnetic_order": "antiferromagnetic"}, "notes_on_the_results": {"notes": ["Spin–orbit coupling is added to the collinear state by second variation. In r²SCAN the spin moments within atomic spheres are Fe ±3.03, Ir2 ±0.11 μB.", "The easy axis comes out as c. Spins at right angles to it, along [110], cost 0.049 meV per magnetic atom more, so K = 0.094 MJ/m³, to within about 0.093 from the k-points and how they are summed. K is too near its error, so which direction is easier isn't settled.", "In meV per magnetic atom, the energy along [110] less that along c is made of +0.019 from spin–orbit coupling in second variation with smearing, −0.016 from removing the smearing and +0.046 from the dipolar fields between the atoms (without a sample's shape). Half the change in each element's spin–orbit energy is Fe −0.438, Ir +0.104. That splits what two elements cause together equally between them, and would add up to the first part if second order were exact. Here the shares add up to −0.334, which is far from it, so they are at best a rough guide to which element causes the anisotropy.", "Orbital moments are means over a site's atoms, projected on orthogonalised (Löwdin) atomic orbitals, in second variation, and positive where parallel to the atom's spin.", "The elements' parts add up to far more than the first part, as second order isn't enough, so second variation may be far off a self-consistent result.", "The dipolar part is summed over the spin density of the run without spin–orbit coupling. It leaves out each atom's field on itself, taking an atom to be all the points that lie nearest to it. With touching spheres as the atoms, it would be +0.045 meV per magnetic atom, in place of +0.046.", "In its projected form, r²SCAN sees the spin density only along the direction that is being tested, so a tilt of the spins away from that direction has no exchange field.", "By the DFT code's own check, second variation's spin–orbit part may be off even in sign, through terms of higher order in the coupling or too coarse a k-mesh.", "The finest k-mesh has 7,776 points. The directions' energies are summed on it by tetrahedra, which have no smearing but converge more slowly with the k-mesh. The density, the spin and orbital moments and the elements' shares have a Gaussian smearing of 0.1 eV. The PAW data and the cutoff, of 627 eV, are the defaults of the DFT code.", "The remaining notes are on the crystal's structure and ground state.", "Another structure of this formula, one from Alexandria in space group Cmmm, lies 19 meV per atom below the crystal."]}, "run_times": {"this_property": ["r²SCAN single point (12 atoms, 288 k-points, spin-polarised): 84 s on 4 vCPUs (Intel Xeon).", "NumPy and SciPy, dipolar sum over the spin density: 16 s on 4 vCPUs (Intel Xeon).", "r²SCAN single point with force-theorem magnetic anisotropy, continued from the converged state, 2 runs (12 atoms, 288 k-points, spin-polarised): 17 min (2,304-point k-mesh for the non-self-consistent bands) and 35 min (7,776-point k-mesh for the non-self-consistent bands) on 4 vCPUs (Intel Xeon).", "Together these used 3.6 vCPU-hours."]}}